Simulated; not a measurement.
{"formula": "Cs2PdClF3", "space_group": "Amm2", "property": "band gap", "method": {"name": "HSE06, without phonons or spin–orbit coupling, but for the values that name the coupling", "program": "dft", "known_error": "We have no test on such crystals, and in our tests on nine compounds of Pd, Pt or Ir without moments, none an oxide, fluoride or chloride, HSE06 missed the measured gap by 0.3 eV on average, either way."}, "notes": ["If this gap lies between the filled and the empty d levels of Pd, excitations within that shell can absorb light far below it.", "Coordinates of k are in the reciprocal axes of the conventional cell."], "values": {"band_gap_eV": 3.9, "gap_type": "direct", "valence_top_at": "zone-boundary point k = (0.5, 1, 0)", "conduction_bottom_at": "zone-boundary point k = (0.5, 1, 0)", "least_direct_gap_eV": 3.9, "band_gap_with_spin_orbit_eV": 3.83}, "structure": {"cell": {"a": 4.106, "b": 10.323, "c": 8.639}, "sites": [["Cs", "4d", 0, 0.2178, 0], ["Pd", "2b", 0.5, 0, 0.2733], ["Cl", "2b", 0.5, 0, 0.5377], ["F", "2b", 0.5, 0, 0.0415], ["F", "4e", 0.5, 0.1912, 0.2667]], "relaxed_in": "r²SCAN", "starting_structure": "a calculated one from the Open Quantum Materials Database"}, "ground_state": {"method": "r²SCAN", "program": "dft", "energy_above_hull_meV_per_atom": 0, "band_gap_eV": 2.22, "magnetic_order": "none"}, "notes_on_the_results": {"notes": ["The valence bands are as high at the zone-boundary point k = (0.5, 0.5, 0.5), to within 0.01 eV.", "The gap with spin–orbit coupling is HSE06's, less the 0.07 eV that the coupling takes from the gap in r²SCAN on this structure."]}, "run_times": {"this_property": ["HSE06 single point with band energies (7 atoms, 54 k-points, bands at 4 k-points): 16 s on 16 vCPUs (AMD EPYC).", "r²SCAN+SOC single point with band energies (7 atoms, 54 k-points, with a search for the band edges over many further k-points): 15 s on 16 vCPUs (Intel Xeon).", "Together these used 8.3 vCPU-minutes.", "Of these, the runs added for a study of the band edges with spin–orbit coupling (methods run: r²SCAN+SOC) used 4.0 vCPU-minutes.", "A calculation may also rest on runs that weren't added for it."]}}